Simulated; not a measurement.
{"formula": "RbCeNiS3", "space_group": "Cmcm", "property": "Bader charges", "method": {"name": "r²SCAN+rVV10, with Bader's analysis of the density", "program": "our DFT code", "known_error": "In our tests on over 100 crystals, our DFT code's and VASP's mean charges of an element differed by 0.01 e in the median, and by about 0.3 e at most, in perchlorates, where our DFT code's match a calculation with all the electrons."}, "notes": ["A Bader charge is not an oxidation state: in a salt it's usually smaller, and in an alloy it also counts how the atoms share the space.", "Our own script averages the atoms' charges, and gives any maximum of the density on a bond between two like atoms of a non-metal or metalloid to those atoms.", "The remaining notes are on the crystal's structure and ground state.", "r²SCAN leaves the 4f electron of trivalent Ce at the Fermi level, which can make an insulator a metal. A partly filled 4f shell has several states in r²SCAN, and a calculation can end in one that is up to 0.1 eV per atom above the lowest.", "r²SCAN's large moments can open a gap in a chalcogenide or pnictide of Fe, Co or Ni that is really a metal, as FeSe is, though a real gap may also be over twice as wide.", "r²SCAN+rVV10 can choose the wrong magnetic order, or give one to a crystal that really has none."], "caution": "The crystal's structure or ground state is in some doubt; see the notes after the results.", "structure": {"cell": {"a": 4.025, "b": 13.964, "c": 10.541}, "sites": [["Rb", "4c", 0, 0.2612, 0.25], ["Ce", "4a", 0, 0, 0], ["Ni", "4c", 0, 0.536, 0.25], ["S", "4c", 0, 0.9528, 0.25], ["S", "8f", 0, 0.3774, 0.5673]], "relaxed_in": "r²SCAN+rVV10", "starting_structure": "a calculated one from the Alexandria database"}, "values": {"mean_charges_e": {"Rb": 0.82, "Ce": 1.9, "Ni": 0.53, "S": -1.08}, "mean_basin_volumes_Å3": {"Rb": 27.0, "Ce": 18.4, "Ni": 13.2, "S": 29.9}}, "ground_state": {"method": "r²SCAN+rVV10", "program": "our DFT code", "energy_above_hull_meV_per_atom": 28, "magnetic_order": "antiferromagnetic", "kind_of_order_is_decided_in_this_method": false}, "notes_on_the_results": {"notes": ["The remaining notes are on the crystal's structure and ground state.", "The magnetic order is undecided, since the lowest states are too close to rank with confidence.", "The gap depends on the order: in r²SCAN+rVV10 and on the same k-points, another state, with a net moment of 1.0 μB per formula unit, has a gap that is 0.28 eV narrower.", "Its Ce comes out tetravalent, with no moment, which is doubtful in a compound without N, O, F or Cl: in our tests Ce was trivalent in all 30 such compounds that had a gap and a measured structure, though most of their formulas ask for that. So the real crystal, if it exists, may have moments on Ce, and then a narrower gap or none, whatever the method's usual error."]}, "run_times": {"this_property": ["Our DFT code, r²SCAN+rVV10 single point with Bader charges (24 atoms, 72 k-points, spin-polarised): 2.5 min on 16 vCPUs (Intel Xeon)."]}}